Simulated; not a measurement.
{"formula": "In2SnBi", "space_group": "P4mm", "property": "electric field gradients and quadrupole couplings", "method": {"name": "r²SCAN+rVV10", "program": "dft", "known_error": "In our tests on 74 crystals, 83 quadrupole couplings of various elements lay typically 10% from the measured ones, and within 25% four times in five, though small ones can be far off."}, "notes": ["Spin–orbit coupling is left out, which can move the gradients at and beside In, Sn and Bi. In our tests it moved some heavy elements' by next to nothing, and Bi's in Bi₂Se₃ by over half."], "caution": "Some of these results are doubtful; see the notes after them.", "structure": {"cell": {"a": 3.29, "c": 10.227}, "sites": [["In", "1a", 0, 0, 0], ["In", "1b", 0.5, 0.5, 0.2395], ["Sn", "1a", 0, 0, 0.4732], ["Bi", "1b", 0.5, 0.5, 0.7438]], "relaxed_in": "r²SCAN+rVV10", "starting_structure": "a calculated one, made by putting other elements into a structure from the Materials Project or the Crystallography Open Database and relaxing it with the learned potential PET-OMat"}, "values": {"sites": null}, "ground_state": {"method": "r²SCAN+rVV10", "program": "dft", "energy_above_hull_meV_per_atom": 122, "magnetic_order": "none"}, "notes_on_the_results": {"notes": ["The gradients are for atoms at rest. Vzz is the tensor's principal value of largest size, in 10²¹ V/m², and η its asymmetry. C_Q is the size of eQVzz/h, for ²⁰⁹Bi, which has spin 9/2 and Q = −422 mb (arXiv:2503.19488). A site's number counts its element's sites in the structure's order. None is given as a value, since a gradient at Bi didn't settle.", "The gradient at Bi didn't settle, since its Vzz of about −2.95 changes by 1.27 on a coarser mesh of k-points.", "Vzz at other sites: In1 +2.23, In2 +1.08, Sn +4.43.", "At another element's site that isn't called unsure, a coarser mesh of k-points may change the gradient by up to a quarter, or by 0.04 × 10²¹ V/m² where it is small."]}, "run_times": {"this_property": ["r²SCAN+rVV10 single point with electric field gradients, 2 runs (4 atoms, 800 eV cutoff): 28 s (3,528 k-points) and 53 s (9,072 k-points) on 16 vCPUs (AMD EPYC)."]}}